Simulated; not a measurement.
{"formula": "MnOF", "space_group": "C2/m", "property": "electronic permittivity and Born charges", "method": {"name": "HSE06 perturbation theory, with the ions held, on the structure from r²SCAN+U (U = 1.7 eV on Mn), in its magnetic order and averaged over that order's domains", "program": "dft", "known_error": "In our tests of HSE06 on 15 magnetic insulators, beside four in which it gave no value or didn't finish, the electronic permittivity was typically 6% from the measured one, and no crystal's mean error was much over 10%, except in two compounds of Eu, whose values were 20 and 51% too high."}, "notes": ["The indices and the reflectance, at normal incidence, hold well below the gap and above the vibrations, and the polarisability is by Clausius and Mossotti's relation. A single permittivity is a mean over directions, and the single index and the reflectance follow from the mean electronic permittivity. The principal indices are listed lowest first, and the birefringence is their spread.", "Tensors have x along a and y in the plane of a and b, and a Born tensor is that of the atom at its site's listed position, with a row for each direction of the field. An element's sites are numbered in the structure's order.", "The structure's stability wasn't tested in HSE06.", "The remaining notes are on the crystal's structure and ground state.", "In our tests on oxides, the gap in r²SCAN with a U missed measured ones by 0.5 eV on average, and was about as often too wide as too narrow.", "r²SCAN+U can choose the wrong magnetic order, or give one to a crystal that really has none.", "With a U, an order of the d orbitals can distort a crystal far more than it really does."], "caution": "The crystal's structure or ground state is in some doubt; see the notes after the results.", "structure": {"cell": {"a": 7.291, "b": 6.154, "c": 2.985, "beta": 92.3}, "sites": [["Mn", "2a", 0, 0, 0], ["Mn", "2d", 0, 0.5, 0.5], ["O", "4g", 0, 0.3028, 0], ["F", "4i", 0.1884, 0, 0.4759]], "relaxed_in": "r²SCAN+U (U = 1.7 eV on Mn)", "starting_structure": "a calculated one from the Materials Project"}, "values": {"electronic_permittivity": 4.09, "refractive_index": 2.02, "principal_refractive_indices": [1.683, 2.056, 2.284], "birefringence": 0.601, "reflectance_below_the_gap": 0.115, "electronic_polarisability_Å3_per_formula_unit": 4.05, "electronic_permittivity_tensor": [[2.83, 0, 0.05], [0, 5.22, 0], [0.05, 0, 4.23]], "born_charges_e": [{"site": "Mn1", "mean": 3.55, "tensor": [[2.5, 0, 0.25], [0, 5.37, 0], [0.08, 0, 2.78]]}, {"site": "Mn2", "mean": 3.42, "tensor": [[2.54, 0, -0.09], [0, 3.07, 0], [-0.02, 0, 4.64]]}, {"site": "O", "mean": -2.24, "tensor": [[-0.86, 0, 0.08], [0, -3.56, 0], [0.07, 0, -2.29]]}, {"site": "F", "mean": -1.25, "tensor": [[-1.66, 0, -0.16], [0, -0.66, 0], [-0.1, 0, -1.42]]}]}, "ground_state": {"method": "r²SCAN+U", "program": "dft", "energy_above_hull_meV_per_atom": 11, "magnetic_order": "antiferromagnetic", "kind_of_order_is_decided_in_this_method": false}, "notes_on_the_results": {"notes": ["The remaining notes are on the crystal's structure and ground state.", "The crystal's relaxation began in space group Cmmm with 6 atoms in the primitive cell, and didn't keep that symmetry.", "The magnetic order is undecided, since the lowest states are too close to rank with confidence.", "In rougher runs, whose k-points may differ, another magnetic order lies only 1.2 meV per Mn above the one that is given, and has a gap in r²SCAN+U that is about 0.3 eV wider."]}, "run_times": {"this_property": ["HSE06 single point (12 atoms, 36 k-points, spin-polarised): 1.7 min on 16 vCPUs (AMD EPYC).", "HSE06 DFPT permittivity and Born charges with their ground state (12 atoms, 36 k-points, further k-points of its own for the field's response, spin-polarised): 3.7 min on 16 vCPUs (AMD EPYC).", "Together these used 87 vCPU-minutes."]}}